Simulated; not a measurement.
{"formula": "Sr2Bi2Ti2OF2", "space_group": "I4/mmm", "property": "dilute substitutional solute", "of": {"solute": "Al"}, "method": {"name": "r²SCAN supercell, relaxed in a fixed cell and corrected for its strain", "program": "dft", "known_error": "In pure non-magnetic metals, plain r²SCAN missed 22 measured heats of solution by 0.13 eV on average and up to 0.5, 32 changes of volume by 0.6 Å³ and up to 3.8, with transition metals' the worst, and 18 bindings with a vacancy by 0.07 eV and up to 0.2, and all three heats at saturation were 0.3 to 0.7 eV too high; no compound was checked; no magnet was checked in this functional."}, "notes": ["The values leave out spin–orbit coupling.", "The remaining notes are on the crystal's structure and ground state.", "Without a U, r²SCAN can turn an insulating oxide or halide with moments into a metal.", "r²SCAN can give a metal moments that are too large, or that the real one lacks, and can choose the wrong order."], "caution": "Some of these results are doubtful; see the notes after them.", "structure": {"cell": {"a": 4.135, "c": 21.483}, "sites": [["Sr", "4e", 0, 0, 0.1856], ["Bi", "4e", 0, 0, 0.4022], ["Ti", "4c", 0, 0.5, 0], ["O", "2a", 0, 0, 0], ["F", "4d", 0, 0.5, 0.25]], "relaxed_in": "r²SCAN", "starting_structure": "a calculated one from the Materials Project"}, "values": {"replaces": "O", "heat_of_solution_from_its_element_eV": 0.81, "chemical_potential_of_the_replaced_atom_for_that_heat_from_its_element_eV": -5.67, "replaces_at_saturation": "Ti", "heat_of_solution_at_saturation_eV": 1.58, "change_of_volume_Å3_per_solute_atom": 28.9}, "ground_state": {"method": "r²SCAN", "program": "dft", "energy_above_hull_meV_per_atom": 0, "magnetic_order": "antiferromagnetic"}, "notes_on_the_results": {"notes": ["One atom of Al took the place of one of O or Ti or Bi or Sr or F in an antiferromagnetic supercell of 72 atoms that repeats every 11.7 Å, and the atoms were relaxed in the fixed cell. Each of nine unlike sites was calculated.", "Its heat of solution on O is 0.81 eV, counted from fcc Al (space group Fm-3m). That is for the growth of the host that favours the solute most, with a chemical potential, counted from the element at 0 K, of −5.67 eV for O, in equilibrium with solid Sr₃BiF₄ from our own calculations, solid SrTi₃Bi₄ (structure by analogy), solid Sr₄Bi₃ (structure by analogy) and solid Ti₃O from the Materials Project. The heat would be 0.95 eV on Ti, 0.96 eV on Ti, 1.36 eV on Bi, 1.36 eV on Bi, 2.16 eV on Sr, 2.29 eV on Sr, 4.50 eV on F and 4.53 eV on F, in the growth that favours each. So those differences needn't be site preferences. The Al prefers the site of O to that of Bi by 0.56 eV where the host is grown poorest in O, the site of Ti to that of O by 0.71 eV where it is poorest in Ti, the site of O to that of Bi by 0.49 eV where it is poorest in Bi, the site of Ti to that of O by 0.16 eV where it is poorest in Sr, and the site of O to that of Ti by 0.36 eV where it is poorest in F. At saturation the heat on Ti is 1.58 eV, with chemical potentials, counted from the elements at 0 K, of −0.42 eV for Al and −0.58 eV for Ti, in equilibrium with solid Sr₃BiF₄ from our own calculations, solid SrTi₃Bi₄ (structure by analogy), solid Al₂O₃ from the Materials Project, solid Sr₂BiF₂ (structure by analogy) and solid TiAl₂ from the Materials Project. That heat depends on how stable solid Sr₃BiF₄, solid SrTi₃Bi₄ and solid Sr₂BiF₂ really are, for which only a predicted structure was used. The higher the heat at saturation, the less dissolves.", "With the Al on O, relaxing moves the nearest atoms: 4 Ti by 0.25 Å outwards on average. The Al ends 1.28 Å off the site, and as nearest neighbours has 4 Ti at 2.71 Å, 4 Bi at 2.90 to 2.96 Å and 1 Sr at 3.16 Å. By the cell's stress and the host's bulk modulus, each atom of Al would swell the crystal by 28.9 Å³, or 142% of a mean atom's volume. For the fixed cell's strain, 0.09 eV has been taken off its energy there. For a large misfit, larger cells changed the heats by up to 0.2 eV in our three tests, and may change them by more. The Al itself has next to no moment. The cell has a net moment of 1.26 μB.", "On Ti the Al would change the volume by −0.2 Å³, and has 2 O at 2.04 Å. On Ti it would change the volume by −1.6 Å³, and has 2 O at 1.97 to 1.99 Å. On Bi it would change the volume by −6.4 Å³, and has 4 Ti at 2.72 to 2.85 Å. On Bi it would change the volume by −6.4 Å³, and has 4 Ti at 2.72 to 2.85 Å. On Sr it would change the volume by +5.1 Å³, ends 0.98 Å off the site, and has 1 O at 3.00 Å, 4 Bi at 3.03 Å and 4 F at 3.39 Å. On F it would change the volume by +20.3 Å³, ends 1.34 Å off the site, and has 1 F at 1.86 Å.", "No site between the atoms was calculated. Each cell was relaxed again after the Al had been pushed 0.3 Å off its place, so that no symmetry could hold it. That gained no more than 0.02 eV. A lower form may still have been missed. Zero-point motion and the entropy of vibrations are left out.", "Only the neutral solute was calculated. The host's bands only touch or overlap slightly, so the real crystal may have a gap, and a charged solute may then cost less.", "The remaining notes are on the crystal's structure and ground state.", "In its magnetic order, a distortion strains the crystal by up to 0.8% and shifts atoms by up to 0.06 Å, which is averaged out in the structure that is given.", "Spin–orbit coupling takes the ground state's density of states at the Fermi level from 0.06 to 0.01 per eV per atom."]}, "run_times": {"this_property": ["Choice of a supercell: 2 s on 16 vCPUs (AMD EPYC).", "r²SCAN single point, 3 runs (18 atoms, 480 k-points, spin-polarised): 2.4 to 3.1 min each on 16 vCPUs (AMD EPYC), summing to 8.2 min.", "r²SCAN single point, 9 runs (72 atoms, 120 k-points, spin-polarised): 9.3 to 20 min each on 32 vCPUs, summing to 1.8 h.", "r²SCAN relaxation in a fixed cell, 27 runs (72 atoms, 18 k-points, spin-polarised): from 2.3 min (5 steps) to 17 min (14 steps) on 16 vCPUs, summing to 2.3 h.", "Together these used 98 vCPU-hours.", "Its runs, timed or not, include those on the perfect crystal, but not any shared ones behind its elements' energies and its competing phases."]}}